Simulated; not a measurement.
{"formula": "LaMgCu2", "space_group": "P6_3/mmc", "property": "Raman spectrum", "method": {"name": "harmonic modes at Γ, from force constants by perturbation theory in r²SCAN", "program": "The DFT code, with our own scripts for the modes and their symmetries", "known_error": "In our tests on 8 metals, half of 23 measured Raman lines were met within 2.1%, but three were 13 to 15% off."}, "notes": ["The lines' areas aren't calculated.", "The k-points can move a metal's low modes far: in our tests a denser mesh raised one by half in one metal, and made a large imaginary one real in another."], "caution": "Some of these results are doubtful; see the notes after them.", "structure": {"cell": {"a": 4.555, "c": 9.288}, "sites": [["La", "2c", "1/3", "2/3", 0.25], ["Mg", "2a", 0, 0, 0], ["Cu", "4f", "1/3", "2/3", 0.5601]], "relaxed_in": "r²SCAN", "starting_structure": "a calculated one from the Materials Project"}, "values": {"lines_allowed_by_symmetry": 4, "strongest_line_cm-1": null, "strongest_line_percent_of_area": null, "strongest_line_efficiency_1e-9_per_cm_per_sr": null, "total_efficiency_1e-9_per_cm_per_sr": null, "lines": [{"frequency_cm-1": 58, "symmetry": "E2g", "kinetic_energy_and_motion": "La 96%"}, {"frequency_cm-1": 104, "symmetry": "A1g", "kinetic_energy_and_motion": "Cu 100%"}, {"frequency_cm-1": 109, "symmetry": "E2g", "kinetic_energy_and_motion": "Cu 96%"}, {"frequency_cm-1": 115, "symmetry": "E1g", "kinetic_energy_and_motion": "Cu 100%"}], "optical_modes_by_where_symmetry_allows_them": {"Raman": "A1g + E1g + 2E2g", "infrared": "2A2u + 2E1u", "neither Raman nor infrared": "2B1g + 2B2u + 2E2u"}}, "ground_state": {"method": "r²SCAN", "program": "dft", "energy_above_hull_meV_per_atom": 29, "magnetic_order": "none"}, "notes_on_the_results": {"notes": ["In r²SCAN the crystal has no gap, so any laser would be in resonance.", "Its harmonic spectrum, by frozen waves, isn't settled, since shifts of the atoms by about 0.003 Å changed the energy or the moments by more than harmonic forces allow. So its stability isn't known, and the same may have spoilt the numbers here.", "The remaining notes are on the crystal's structure and ground state.", "Learned potentials relaxed some other structures of this formula and put them higher, and DFT didn't calculate them, so one may still be lower.", "No moments are counted, by the atomic spheres and the net moment, but the run that gives the ground state's energy is spin-polarised, which the real crystal may not be. Its spin density's absolute value adds up to 0.09 μB per atom. Other results here may be for a state without spin."]}, "run_times": {"this_property": ["r²SCAN DFPT Γ-point phonons with their ground state (8 atoms, 726 k-points): 5.1 min on 16 vCPUs (AMD EPYC)."]}}